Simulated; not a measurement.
{"formula": "GeS2", "space_group": "Fdd2", "property": "spontaneous polarisation and its reversal", "method": {"name": "r²SCAN+rVV10, with a search for a non-polar structure from which the Berry phase could be followed, at 0 K", "program": "The DFT code, with our own scripts for that search", "known_error": "The error of these figures isn't known, since our tests against measurement counted no such run."}, "notes": ["Of six far references that were found, DFT was given only the one that a learned potential, PET-OMat, chose after relaxing each itself. No value here is the potential's.", "The search can miss a real ferroelectric, as in our tests it did NaNO₂, which reverses by turning its groups.", "The remaining notes are on the crystal's structure and ground state.", "The gap in r²SCAN+rVV10 is typically 20 to 30% too narrow, by our tests."], "caution": "Some of these results are doubtful; see the notes after them.", "values": {"spontaneous_polarisation_μC_per_cm2": null, "switching_barrier_upper_bound_meV_per_atom": null, "polar_well_depth_upper_bound_meV_per_atom": null, "ideal_switching_field_upper_bound_MV_per_cm": null}, "structure": {"cell": {"a": 11.761, "b": 22.524, "c": 6.886}, "sites": [["Ge", "8a", 0, 0, 0], ["Ge", "16b", 0.1242, 0.1124, 0.2664], ["S", "16b", 0.0498, 0.4258, 0.3033], ["S", "16b", 0.0596, 0.3716, 0.8174], ["S", "16b", 0.0908, 0.2712, 0.4115]], "relaxed_in": "r²SCAN+rVV10", "starting_structure": "a calculated one from the Materials Project"}, "ground_state": {"method": "r²SCAN+rVV10", "program": "dft", "energy_above_hull_meV_per_atom": 6, "magnetic_order": "none"}, "notes_on_the_results": {"notes": ["This run failed a check, so its figures are only in these notes, as calculated, and aren't given as values. The non-polar structure that was found is so distant that, without a firm path to it, it says little of the polar well.", "No polarisation or barrier is given. The reference is a non-polar structure halfway to the reversed crystal, but a point on the way to it couldn't be calculated. Each atom is taken straight to a nearby place of its kind in the reversed copy, so routes on which a group turns far, and most on which layers slide, aren't tried.", "Relaxed with its symmetry held, the reference has space group C2/m, and came out 405 meV per atom above the crystal.", "With its own axes and origin, it has a = 12.507 Å, b = 6.562 Å, c = 11.786 Å and beta = 108.73°, with Ge at 2a (0, 0, 0), Ge at 2d (0, 0.5, 0.5), Ge at 4i (0.0545, 0, 0.7362), Ge at 4i (0.1789, 0, 0.2226), S at 4i (0.0632, 0, 0.4597), S at 4i (0.1958, 0, 0.0439), S at 4i (0.2271, 0, 0.7685), S at 4i (0.2994, 0, 0.3992) and S at 8j (0.0328, 0.2409, 0.1808).", "The reference lies so high that it says little of how firmly the crystal is polar, and no depth is given for the polar well.", "The search found only far references, which take a large shear, or a shift of over 1.2 Å for some atom or 0.56 Å as a root mean square. A real crystal may well not switch by so long a route.", "The remaining notes are on the crystal's structure and ground state.", "The crystal lies 6 meV per atom above another structure of this formula, a measured one (COD 1528803) in space group I-42d."]}, "run_times": {"this_property": ["The learned potential PET-OMat, screening of polarisation-switching paths (18 atoms, 6 paths): 35 s on 4 vCPUs (Intel Xeon).", "r²SCAN+rVV10 relaxation, 3 runs (18 atoms): from 12 s (100 k-points, 2 steps) to 35 s (24 k-points, 19 steps) on 16 vCPUs (AMD EPYC), summing to 74 s.", "r²SCAN+rVV10 single point with band energies, 3 runs (18 atoms, 64 k-points): from 12 s (bands at 15 k-points) to 21 s (bands at 80 k-points) on 16 vCPUs (AMD EPYC), summing to 48 s.", "r²SCAN+rVV10 single point with Berry-phase polarisation, 7 runs (18 atoms, 4×4×4 k-mesh): 50 to 62 s each on 16 vCPUs (AMD EPYC), summing to 6.3 min.", "r²SCAN+rVV10 single point with Berry-phase polarisation, with its SCF unconverged, 2 runs (18 atoms, 4×4×4 k-mesh): 2.7 to 7.0 min each on 16 vCPUs (AMD EPYC).", "Together these used 4.9 vCPU-hours."]}}